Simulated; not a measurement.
{"formula": "SrZr4(PO4)6", "space_group": "R-3", "property": "point defect", "of": {"defect": "interstitial Zr"}, "method": {"name": "DD-RSH-CAM supercell at one k-point, with the atoms held where r²SCAN left them after a search in PBEsol, and corrected for its size", "program": "VASP 6.6.1, with our DFT code for the band gap and the permittivities, and pydefect 0.10.1 for the correction"}, "notes": ["Charges from +4 to 0 were calculated, in a supercell of 105 atoms whose images lie 9.3 Å apart. There, at one mean-value k-point, away from Γ, VASP relaxed 16 defect structures with PBEsol, and then, with r²SCAN, the best at each charge that the defect held. A relaxation stops, often at its first step in the second functional, once it is predicted to gain under 4 meV more in the first or 8 meV in the second, and that gain is counted. One that runs out of steps may have up to 50 meV left. The size correction (after Kumagai and Oba) uses a static permittivity of 8.9 to 11.9 by axis.", "VASP then ran DD-RSH-CAM on five of the defect's structures and on the perfect cell, with the atoms held. Those are the states that were stable in r²SCAN or might become so, with any other spin that lay lowest in PBEsol but that neither of the two could hold, and the hybrid hasn't tested any other charge. The valence-band top is the perfect cell's highest level, moved by r²SCAN's step from its k-point to the true top, and the gap of 9.0 eV is DD-RSH-CAM's by our DFT code. DD-RSH-CAM's share of exact exchange falls from 100% at short range to 35% at long range, which is the inverse of the crystal's electronic permittivity, and is half way between at 0.4 Å. Where a band edge is made of d levels whose shell isn't full, DD-RSH-CAM's gap can be far too wide: by 1 to 3 eV in the monoxides from MnO to NiO (Liu et al., 2020, J. Phys.: Condens. Matter 32, 015502). In our tests it is 0.7 eV too wide in TiO₂, whose shell is empty, and in LiCoO₂, whose cobalt has no moment, it is 6.5 eV where HSE06 gives 4.2.", "Each charge's spin was chosen at a k-point that splits degenerate levels, and in PBEsol unless another came close there, so a higher one may be the true one. Only its likeliest places were calculated, so a lower one may have been missed. Only the nearest neighbours are listed, so longer bonds may be left out.", "The remaining notes are on the crystal's structure and ground state.", "The gap in r²SCAN is typically 20 to 30% too narrow, by our tests."], "caution": "Some of these results are doubtful; see the notes after them.", "values": {"host_band_gap_eV": 9.04, "stable_charges": [4, 3, 2, 1, 0], "further_charges_may_be_stable": true, "transition_levels": [{"charges": "+4/+3", "above_valence_band_eV": 3.85, "below_conduction_band_eV": 5.19}, {"charges": "+3/+2", "above_valence_band_eV": 5.23, "below_conduction_band_eV": 3.81}, {"charges": "+2/+1", "above_valence_band_eV": 7.06, "below_conduction_band_eV": 1.98}, {"charges": "+1/0", "above_valence_band_eV": 7.71, "below_conduction_band_eV": 1.33}]}, "structure": {"cell": {"a": 8.738, "c": 23.458}, "sites": [["Sr", "3a", 0, 0, 0], ["Zr", "6c", 0, 0, 0.1496], ["Zr", "6c", 0, 0, 0.3559], ["P", "18f", 0.0083, 0.2907, 0.7476], ["O", "18f", 0.0025, 0.1822, 0.0881], ["O", "18f", 0.0035, 0.8086, 0.1972], ["O", "18f", 0.0568, 0.2201, 0.4029], ["O", "18f", 0.0652, 0.2187, 0.6975]], "relaxed_in": "r²SCAN", "starting_structure": "a calculated one from the Materials Project"}, "ground_state": {"method": "r²SCAN", "program": "our DFT code", "energy_above_hull_meV_per_atom": 0, "magnetic_order": "none"}, "notes_on_the_results": {"notes": ["As the Fermi level rises through the gap, the defect's charge goes from +4 to +3, then +2, then +1, then 0. (+4/+3) lies 3.85 eV above the valence-band top and 5.19 eV below the conduction-band bottom. (+3/+2) lies 5.23 eV above the valence-band top and 3.81 eV below the conduction-band bottom. (+2/+1) lies 7.06 eV above the valence-band top and 1.98 eV below the conduction-band bottom. (+1/0) lies 7.71 eV above the valence-band top and 1.33 eV below the conduction-band bottom. No negative state was found to be stable in the gap.", "Counting from the valence-band top, the study from r²SCAN's energies, in HSE06's gap of 6.4 eV, has (+4/+3) at 2.57 eV; (+3/+2) at 3.57 eV; (+2/+1) at 5.11 eV; (+1/0) at 5.88 eV. That puts (+4/+3) 3.84 eV, (+3/+2) 2.85 eV, (+2/+1) 1.31 eV and (+1/0) 0.53 eV below HSE06's conduction-band bottom.", "At a charge of +4, it has 6 O at 2.15 to 2.19 Å, and one Sr atom has moved 0.8 Å off its site. At a charge of +3, with one unpaired electron and 96% of the atoms' spin on one Zr, it has 6 O at 2.18 to 2.35 Å, and one Sr atom has moved 0.8 Å off its site. At a charge of +2, with two unpaired electrons and 94% of the atoms' spin on one Zr, it has 6 O at 2.39 to 2.52 Å. At a charge of +1, with one unpaired electron and 93% of the atoms' spin on two Zr, it has 6 O at 2.40 to 2.51 Å. At a charge of 0, with two unpaired electrons and 82% of the atoms' spin on two Zr, it has 5 O at 2.23 to 2.61 Å.", "At a charge of 0, DD-RSH-CAM leaves a force of 1.7 eV/Å, net of any in the perfect cell, on an atom, so that state might gain up to some tenths of an eV by relaxing.", "Where Zr has a partly filled d or f shell, its levels are less sure, since its structures and spins come from semilocal functionals, and a hybrid too can misplace such a shell. No run was made at a negative charge, since the search stops where PBEsol shows no level of the defect's own for more electrons, so such a state isn't ruled out.", "In r²SCAN another spin lay about as low at a charge of +1. The hybrid may not have been run with that spin, so such a charge may be more stable than it seems here."], "on_the_method": {"known_error": "This sort of defect wasn't checked systematically, but donors' levels deeper than 0.1 eV were 0.4 eV from measured ones on average, and anion vacancies' 0.2 eV."}}, "run_times": {"this_property": ["Our DFT code, r²SCAN DFPT permittivity and Born charges with their ground state (35 atoms, 25 k-points, further k-points of its own for the field's response): 23 s on 16 vCPUs (AMD EPYC).", "Our DFT code, RPA@r²SCAN dielectric matrix at one q-point with its ground state (35 atoms, 1 k-point, 2,157 empty bands, 100 eV screening cutoff): 1.9 min on 16 vCPUs (Intel Xeon).", "Our DFT code, DD-RSH-CAM single point (35 atoms, 16 k-points): 2.8 min on 16 vCPUs (Intel Xeon).", "Our DFT code, DD-RSH-CAM's screened stand-in single point with band energies (35 atoms, 16 k-points, bands at 1 k-point): 3.3 min on 16 vCPUs (Intel Xeon).", "Our DFT code, r²SCAN single point (35 atoms, 25 k-points): 13 s on 4 vCPUs (AMD EPYC).", "Our DFT code, HSE06 single point with band energies (35 atoms, 16 k-points, bands at 1 k-point): 96 s on 16 vCPUs (AMD EPYC).", "Our DFT code, r²SCAN single point with band energies (35 atoms, 50 k-points, bands at 4 k-points): 13 s on 16 vCPUs (AMD EPYC).", "Our DFT code, r²SCAN DFPT Γ-point phonons, permittivity and Born charges with their ground state (35 atoms, 25 k-points, further k-points of its own for the field's response): 83 s on 16 vCPUs (AMD EPYC).", "pydefect, finite-size charge corrections, 22 runs: 2 to 5 s each on 4 vCPUs (AMD EPYC), summing to 76 s.", "Its runs, timed or not, include those on the perfect crystal, and the semilocal search for the defect's structures."]}}